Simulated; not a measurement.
{"formula": "Sr2Au2In", "space_group": "C2/c", "property": "relaxed structure and formation energy", "method": {"name": "r²SCAN", "program": "dft", "known_error": "On alloys and other crystals with few anions or none in our tests, it missed measured formation enthalpies by 0.05 eV per atom and volumes by 1.5% on average. Its competing phases and elements may have used any of our builds. Put on one zero, their energies agreed within 0.13 meV per atom in nine of ten, but about one magnetic run in fifty ended in another state."}, "notes": ["A learned potential took the relaxation's first steps, and DFT finished it. No distortion of lower symmetry was looked for, except any that an order of spins or orbitals brings, so the crystal may be unstable against one.", "The values with spin–orbit coupling rest on a further run, with no atom moved. All the others leave it out.", "The hull is built from a list of measured and predicted phases of these elements, in the same method. Most of those were relaxed by a learned potential and then loosely by DFT, which in a few left the potential's cell as it was.", "In our tests the cohesive energies of 22 transition metals missed by 0.4 eV per atom on average, and a compound carries its elements' errors in proportion.", "The states at the Fermi level are averaged over about 0.1 eV.", "The formation energy is relative to fcc Sr (ferromagnetic in r²SCAN, unlike the real metal; the moments lower that metal by about 8 meV per Sr atom), fcc Au and tetragonal In."], "values": {"formation_energy_eV_per_atom": -0.747, "energy_above_hull_meV_per_atom": 29, "cohesive_energy_eV_per_atom": 3.31, "band_gap_eV": 0.0, "states_at_fermi_level_per_eV_per_atom": 0.62, "unenhanced_sommerfeld_coefficient_mJ_per_K2_per_mol_of_atoms": 1.46, "density_g_per_cm3": 8.23, "volume_Å3_per_atom": 27.61, "magnetic_order": "none", "formation_energy_with_spin_orbit_eV_per_atom": -0.752, "band_gap_with_spin_orbit_eV": 0.0, "states_at_fermi_level_with_spin_orbit_per_eV_per_atom": 0.6, "dimensions_of_bonding": 3, "is_polar": false, "nearest_neighbours_Å": {"Au–Au": 2.82, "Au–In": 2.85, "Sr–Au": 3.26}, "neighbours": {"Sr": "6 Au at 3.26 to 3.37 Å, 4 In at 3.61 to 3.74 Å and 5 Sr at 3.91 to 4.06 Å", "Au": "1 Au at 2.82 Å, 2 In at 2.85 and 2.94 Å and 6 Sr at 3.26 to 3.37 Å", "In": "4 Au (2 at 2.85 and 2 at 2.94 Å) and 8 Sr at 3.61 to 3.74 Å [distorted icosahedron]"}, "lowest_mixture_of_other_formulas": [{"formula": "SrAuIn", "space_group": "Pnma", "share_of_atoms": 0.6, "formation_energy_eV_per_atom": -0.745, "structure_is_from": "the Materials Project"}, {"formula": "SrAu", "space_group": "P2_1/m", "share_of_atoms": 0.4, "formation_energy_eV_per_atom": -0.822, "structure_is_from": "the Materials Project"}], "energy_above_that_mixture_meV_per_atom": 29}, "structure": {"cell": {"a": 10.987, "b": 6.091, "c": 8.514, "beta": 104.29}, "sites": [["Sr", "8f", 0.1492, 0.1443, 0.1488], ["Au", "8f", 0.1367, 0.3624, 0.4943], ["In", "4e", 0, 0.652, 0.25]], "relaxed_in": "r²SCAN", "before_relaxation": {"source": "a calculated one from the Alexandria database", "space_group": "C2/c", "cell": {"a": 10.981, "b": 6.102, "c": 8.697, "beta": 104.64}, "sites": [["Sr", "8f", 0.1495, 0.1474, 0.1491], ["Au", "8f", 0.1353, 0.3596, 0.4972], ["In", "4e", 0, 0.6562, 0.25]]}}, "notes_on_the_results": {"notes": ["Another structure of this formula, one from Alexandria in space group P4/mbm, lies 14 meV per atom above the crystal.", "No lower state came from starting with parallel spins."]}, "run_times": {"relaxation_and_ground_state": ["The learned potential PET-MAD, first guess at the structure, which DFT may not use (10 atoms): 11 s on 4 vCPUs (AMD EPYC).", "r²SCAN single point, 2 runs (10 atoms): 14 s (120 k-points, light settings) and 23 s (30 k-points, spin-polarised) on 4 vCPUs (AMD EPYC).", "r²SCAN single point, 3 runs (10 atoms): from 8 s (120 k-points, spin-polarised, light settings) to 14 s (320 k-points) on 16 vCPUs (AMD EPYC), summing to 31 s.", "r²SCAN relaxation (10 atoms, 144 k-points, 4 steps): 13 s on 16 vCPUs (AMD EPYC).", "r²SCAN single point with band energies (10 atoms, 192 k-points, bands at 234 k-points): 25 s on 16 vCPUs (AMD EPYC).", "r²SCAN single point with density of states (10 atoms, 75 k-points, 600-point k-mesh for the density of states): 15 s on 16 vCPUs (AMD EPYC).", "r²SCAN+SOC single point with density of states (10 atoms, 75 k-points, 600-point k-mesh for the density of states): 49 s on 16 vCPUs (AMD EPYC).", "Together these used 39 vCPU-minutes."]}}